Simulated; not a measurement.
{"series": "One O atom in each repeat of the asymmetric 77° boundary (9 -5 -4 -3)/(-3 8 -5 -7) of Ru (hcp)", "what_changes": "its site, of which the three lowest are chosen and the rest sampled", "about": "These values are gathered from the members' own records, and the series may have further members that aren't given here. A pair of members is compared in the methods that have both. The methods disagree on it if two put it in opposite orders, each by more than any stated margin, and it's otherwise too close to tell if one is within that margin. Signs are counted likewise. A percentage is null where the mean size is within the margin. Agreement between methods doesn't show that they're right.", "quantities": [{"quantity": "the added specific resistance at 300 K, in fΩ m²", "methods_and_checks": ["Plane-wave DFT, of one flat boundary in a small repeat, which r²SCAN relaxed from learned potentials' proposals. Clean, it has about 0.7 fΩ m² in r²SCAN. A resistance is from the Landauer transmission, and leaves out the perfect crystals' ballistic one. We found no usable measurement of what a known amount of an impurity adds to a boundary's resistance. On elemental metals' clean boundaries this method missed its lab check, as in earlier studies, since real polycrystals resisted up to several times as much. These energies haven't been compared with measurements."], "members": [{"member": "number 1 of a learned potential's 116 sites", "r²SCAN": 0.039, "PBEsol": 0.036, "LAK": 0.04}, {"member": "number 2 of a learned potential's 116 sites", "r²SCAN": 0.053, "PBEsol": 0.049, "LAK": 0.055}, {"member": "number 3 of a learned potential's 116 sites", "r²SCAN": 0.056, "PBEsol": 0.052, "LAK": 0.057}, {"member": "number 10 of a learned potential's 116 sites", "r²SCAN": 0.027, "PBEsol": 0.026, "LAK": 0.027}, {"member": "number 22 of a learned potential's 116 sites", "r²SCAN": 0.062, "PBEsol": 0.062, "LAK": 0.062}, {"member": "number 35 of a learned potential's 116 sites", "note": "The host has changed its form, which the added resistance includes. With the guests taken out again, r²SCAN relaxes it to 1.14 eV a repeat above the clean form, where it has 0.778 fΩ m² against the clean form's 0.704. The guest moved by 0.9 Å from the potential's site, and may now be at another of this series.", "r²SCAN": 0.078, "PBEsol": 0.078, "LAK": 0.077}, {"member": "number 47 of a learned potential's 116 sites", "r²SCAN": 0.087, "PBEsol": 0.087, "LAK": 0.087}, {"member": "number 60 of a learned potential's 116 sites", "r²SCAN": 0.093, "PBEsol": 0.093, "LAK": 0.092}, {"member": "number 73 of a learned potential's 116 sites", "r²SCAN": 0.065, "PBEsol": 0.064, "LAK": 0.065}, {"member": "number 85 of a learned potential's 116 sites", "note": "Atoms in the middle between the two boundaries lie up to 0.2 Å from the crystal's sites, so the junction is strained where it meets the perfect crystals, and a longer cell may give other values.", "r²SCAN": 0.129, "PBEsol": 0.132, "LAK": 0.127}, {"member": "number 98 of a learned potential's 116 sites", "note": "Atoms in the middle between the two boundaries lie up to 0.2 Å from the crystal's sites, so the junction is strained where it meets the perfect crystals, and a longer cell may give other values.", "r²SCAN": 0.116, "PBEsol": 0.116, "LAK": 0.117}, {"member": "number 110 of a learned potential's 116 sites", "r²SCAN": 0.032, "PBEsol": 0.034, "LAK": 0.028}], "agreement": {"margin": 0.01, "all methods": {"on_each_member's_sign": {"agree": 12, "disagree": 0}, "on_each_pair's_order": {"agree": 54, "disagree": 0, "too_close_to_tell": 12}}, "PBEsol against r²SCAN": {"on_each_member's_sign": {"agree": 12, "disagree": 0}, "on_each_pair's_order": {"agree": 56, "disagree": 0, "too_close_to_tell": 10}, "mean_difference": -0.000667, "mean_absolute_difference_as_percent_of_the_mean_size": 2.2, "mean_absolute_difference_in_changes_between_members_as_percent_of_their_mean_size": 6.4}, "LAK against r²SCAN": {"on_each_member's_sign": {"agree": 12, "disagree": 0}, "on_each_pair's_order": {"agree": 55, "disagree": 0, "too_close_to_tell": 11}, "mean_difference": -0.00025, "mean_absolute_difference_as_percent_of_the_mean_size": 1.6, "mean_absolute_difference_in_changes_between_members_as_percent_of_their_mean_size": 4.7}}}, {"quantity": "the segregation energy from the bulk, in eV for each guest, which favours the boundary if negative", "methods_and_checks": ["Plane-wave DFT, of one flat boundary in a small repeat, which r²SCAN relaxed from learned potentials' proposals. Clean, it has about 0.7 fΩ m² in r²SCAN. A resistance is from the Landauer transmission, and leaves out the perfect crystals' ballistic one. We found no usable measurement of what a known amount of an impurity adds to a boundary's resistance. On elemental metals' clean boundaries this method missed its lab check, as in earlier studies, since real polycrystals resisted up to several times as much. These energies haven't been compared with measurements."], "members": [{"member": "number 1 of a learned potential's 116 sites", "r²SCAN": -2.23, "PBEsol": -2.33, "RPBE": -2.14}, {"member": "number 2 of a learned potential's 116 sites", "r²SCAN": -2.33, "PBEsol": -2.43, "RPBE": -2.21}, {"member": "number 3 of a learned potential's 116 sites", "r²SCAN": -2.25, "PBEsol": -2.35, "RPBE": -2.15}, {"member": "number 10 of a learned potential's 116 sites", "r²SCAN": -1.96, "PBEsol": -2.04, "RPBE": -1.84}, {"member": "number 22 of a learned potential's 116 sites", "r²SCAN": -1.64, "PBEsol": -1.69, "RPBE": -1.54}, {"member": "number 35 of a learned potential's 116 sites", "note": "The host has changed its form, which the added resistance includes. With the guests taken out again, r²SCAN relaxes it to 1.14 eV a repeat above the clean form, where it has 0.778 fΩ m² against the clean form's 0.704. The guest moved by 0.9 Å from the potential's site, and may now be at another of this series.", "r²SCAN": -1.33, "PBEsol": -1.4, "RPBE": -1.3}, {"member": "number 47 of a learned potential's 116 sites", "r²SCAN": -1.03, "PBEsol": -1.06, "RPBE": -0.96}, {"member": "number 60 of a learned potential's 116 sites", "r²SCAN": -0.61, "PBEsol": -0.69, "RPBE": -0.57}, {"member": "number 73 of a learned potential's 116 sites", "r²SCAN": -0.56, "PBEsol": -0.57, "RPBE": -0.52}, {"member": "number 85 of a learned potential's 116 sites", "note": "Atoms in the middle between the two boundaries lie up to 0.2 Å from the crystal's sites, so the junction is strained where it meets the perfect crystals, and a longer cell may give other values.", "r²SCAN": -0.42, "PBEsol": -0.45, "RPBE": -0.39}, {"member": "number 98 of a learned potential's 116 sites", "note": "Atoms in the middle between the two boundaries lie up to 0.2 Å from the crystal's sites, so the junction is strained where it meets the perfect crystals, and a longer cell may give other values.", "r²SCAN": -0.23, "PBEsol": -0.23, "RPBE": -0.2}, {"member": "number 110 of a learned potential's 116 sites", "r²SCAN": -0.04, "PBEsol": -0.07, "RPBE": -0.06}], "agreement": {"margin": 0.1, "all methods": {"on_each_member's_sign": {"agree": 11, "disagree": 0, "too_close_to_tell": 1}, "on_each_pair's_order": {"agree": 62, "disagree": 0, "too_close_to_tell": 4}}, "PBEsol against r²SCAN": {"on_each_member's_sign": {"agree": 11, "disagree": 0, "too_close_to_tell": 1}, "on_each_pair's_order": {"agree": 62, "disagree": 0, "too_close_to_tell": 4}, "mean_difference": -0.0567, "mean_absolute_difference_as_percent_of_the_mean_size": 4.6, "mean_absolute_difference_in_changes_between_members_as_percent_of_their_mean_size": 4.2}, "RPBE against r²SCAN": {"on_each_member's_sign": {"agree": 11, "disagree": 0, "too_close_to_tell": 1}, "on_each_pair's_order": {"agree": 62, "disagree": 0, "too_close_to_tell": 4}, "mean_difference": 0.0625, "mean_absolute_difference_as_percent_of_the_mean_size": 5.4, "mean_absolute_difference_in_changes_between_members_as_percent_of_their_mean_size": 5.1}}}]}